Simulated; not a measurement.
{"formula": "La3AgGa2", "space_group": "P4/mmm", "property": "relaxed structure and formation energy", "method": {"name": "r²SCAN", "program": "dft", "known_error": "On alloys and other crystals with few anions or none in our tests, it missed measured formation enthalpies by 0.05 eV per atom and volumes by 1.5% on average. Its competing phases and elements may have used any of our builds. Put on one zero, their energies agreed within 0.13 meV per atom in nine of ten, but about one magnetic run in fifty ended in another state."}, "notes": ["A learned potential took the relaxation's first steps, and DFT finished it. No distortion of lower symmetry was looked for, except any that an order of spins or orbitals brings, so the crystal may be unstable against one.", "The hull is built from a list of measured and predicted phases of these elements, in the same method. Most of those were relaxed by a learned potential and then loosely by DFT, which in a few left the potential's cell as it was.", "In our tests the cohesive energies of 22 transition metals missed by 0.4 eV per atom on average, and a compound carries its elements' errors in proportion.", "The states at the Fermi level are averaged over about 0.1 eV.", "A label such as La1 counts that element's sites, in the structure's order.", "The formation energy is relative to double hcp La, fcc Ag and α-Ga.", "Our list of phases has no other structure of this formula, so none was compared."], "structure": {"cell": {"a": 3.703, "c": 11.86}, "sites": [["La", "1a", 0, 0, 0], ["La", "2g", 0, 0, 0.3262], ["Ag", "1d", 0.5, 0.5, 0.5], ["Ga", "2h", 0.5, 0.5, 0.1705]], "relaxed_in": "r²SCAN", "before_relaxation": {"source": "a calculated one from the Alexandria database", "space_group": "P4/mmm", "cell": {"a": 3.753, "c": 11.575}, "sites": [["La", "1a", 0, 0, 0], ["La", "2g", 0, 0, 0.3237], ["Ag", "1d", 0.5, 0.5, 0.5], ["Ga", "2h", 0.5, 0.5, 0.1664]]}}, "values": {"formation_energy_eV_per_atom": -0.504, "energy_above_hull_meV_per_atom": 45, "cohesive_energy_eV_per_atom": 3.89, "band_gap_eV": 0.0, "states_at_fermi_level_per_eV_per_atom": 0.77, "unenhanced_sommerfeld_coefficient_mJ_per_K2_per_mol_of_atoms": 1.81, "density_g_per_cm3": 6.78, "volume_Å3_per_atom": 27.11, "magnetic_order": "none", "dimensions_of_bonding": 3, "is_polar": false, "nearest_neighbours_Å": {"La–Ga": 3.2, "La–Ag": 3.33}, "neighbours": {"La1": "8 Ga at 3.31 Å and 6 La (4 at 3.70 and 2 at 3.87 Å)", "La2": "4 Ga at 3.20 Å, 4 Ag at 3.33 Å and 5 La (4 at 3.70 and 1 at 3.87 Å)", "Ag": "8 La at 3.33 Å and 4 Ag at 3.70 Å", "Ga": "8 La (4 at 3.20 and 4 at 3.31 Å)"}, "shortest_distances_of_other_pairs_Å": {"Ga–Ga": 3.7, "Ag–Ga": 3.91}, "lowest_mixture_of_other_formulas": [{"formula": "LaGa", "space_group": "Cmcm", "share_of_atoms": 0.667, "formation_energy_eV_per_atom": -0.69, "structure_is_from": "the Materials Project"}, {"formula": "LaAg", "space_group": "Pnma", "share_of_atoms": 0.333, "formation_energy_eV_per_atom": -0.268, "structure_is_by_analogy": true}], "energy_above_that_mixture_meV_per_atom": 45}, "notes_on_the_results": {"notes": ["The relaxed crystal is itself among the listed phases, one from Alexandria.", "No lower state came from starting with parallel or opposed spins."]}, "run_times": {"relaxation_and_ground_state": ["The learned potential PET-MAD, first guess at the structure, which DFT may not use (6 atoms): 17 s on 4 vCPUs (AMD EPYC).", "r²SCAN single point, 13 runs: from 7 s (6 atoms, 200 k-points, light settings) to 30 s (12 atoms, 98 k-points, spin-polarised, light settings) on 4 vCPUs (AMD EPYC), summing to 3.5 min.", "r²SCAN single point (12 atoms, 128 k-points, spin-polarised, light settings): 12 s on 16 vCPUs (AMD EPYC).", "r²SCAN relaxation (6 atoms, 256 k-points, 5 steps): 17 s on 4 vCPUs (AMD EPYC).", "r²SCAN single point with band energies (6 atoms, 288 k-points, bands at 149 k-points): 13 s on 4 vCPUs (AMD EPYC).", "Together these used 20 vCPU-minutes."]}}